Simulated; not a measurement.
{"formula": "Sr2Au5Ga3", "space_group": "Ibam", "property": "plasma frequency and Fermi velocity", "method": {"name": "r²SCAN", "program": "The DFT code and BoltzTraP2 26.3.1", "known_error": "In our tests on 28 metals, its plasma frequencies missed the measured ones by 13% in the median and were mostly too high, most of all in the magnets Fe and FeSn, at 1.7 and 2.6 times the measured."}, "notes": ["BoltzTraP2 interpolated the bands from 1619 irreducible k-points. The sums over the Fermi surface are at 300 K, without spin–orbit coupling. The plasma frequency is Drude's, unscreened. All electrons are taken to have one mean free path λ, which isn't calculated. Correlations that make electrons heavier are left out."], "values": {"plasma_frequency_eV": 3.79, "rms_fermi_velocity_1e5_m_per_s": 5.67, "resistivity_times_mean_free_path_1e-16_ohm_m2": 21.0, "lowest_plasma_frequency_eV": 3.55, "highest_plasma_frequency_eV": 4.21, "resistivity_times_mean_free_path_along_best_axis_1e-16_ohm_m2": 16.7, "resistivity_times_mean_free_path_along_worst_axis_1e-16_ohm_m2": 24.4}, "structure": {"cell": {"a": 10.624, "b": 12.693, "c": 6.426}, "sites": [["Sr", "8j", 0.2345, 0.1338, 0], ["Au", "4a", 0, 0, 0.25], ["Au", "8g", 0, 0.2673, 0.25], ["Au", "8j", 0.1572, 0.3997, 0], ["Ga", "4b", 0.5, 0, 0.25], ["Ga", "8j", 0.1081, 0.8654, 0]], "relaxed_in": "r²SCAN", "starting_structure": "a calculated one from the Alexandria database"}, "ground_state": {"method": "r²SCAN", "program": "dft", "energy_above_hull_meV_per_atom": 7, "magnetic_order": "none"}, "notes_on_the_results": {"notes": ["The plasma frequency is 4.21 eV along c, 3.57 along a and 3.55 along b, with a root mean square of 3.79. On their own k-mesh, these sums have 0.37 states per eV and atom at the Fermi level.", "The resistivity times λ is 16.7 × 10⁻¹⁶ Ω m² along c, 24.0 along b and 24.4 along a, with a harmonic mean of 21.0."]}, "run_times": {"this_property": ["r²SCAN single point with band energies, 11 runs (20 atoms, 96 k-points): from 16 s (bands at 38 k-points) to 1.8 min (bands at 540 k-points) on 16 vCPUs, summing to 11 min.", "BoltzTraP2, band interpolation and Boltzmann transport, 5 runs (20 atoms, 9 bands): from 5 s (38 irreducible k-points) to 18 s (1,619 irreducible k-points) on 4 vCPUs (AMD EPYC), summing to 48 s.", "Together these used 3.1 vCPU-hours."]}}